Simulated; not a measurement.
{"material": "amorphous SiO₂/largely crystalline HfO₂ with an oxide layer of 75% Dy and 25% Y", "family": "dipole layers between amorphous silica and largely crystalline hafnia", "design": {"dopant": "Y", "codopant": "Dy", "share": 75}, "added_cations_1e14_per_cm2": {"Dy": 5.44, "Y": 1.81}, "method": "Learned potentials made this structure. NEP89 quenched the two films, and PET-MAD relaxed them, and then, with every mass set to 25 u, melted the middle of the stack at 5000 K, held it at 3200 K for 4.5 ps, cooled it to 1400 K in 9 ps and then to 100 K, and relaxed it. r²SCAN in our DFT code at 500 eV (PAW, Γ point, dipole correction) then relaxed it for up to 12 steps, towards 0.12 eV/Å. Atoms tagged 0 stayed where the potentials put them, and those tagged 2 moved as one body. The undoped stacks' and crystalline oxides' values were calculated beforehand in our DFT code, with the same PAW files. A threshold shift is the vacuum step of a blank, which is the same stack with a layer of HfO₂, less this stack's. The learned potential is poor for open 4f shells, so it melted Y in place of Dy, and only the DFT relaxation tells the two apart. There Dy is trivalent, with its 4f electrons held in the core, so their levels are left out of the gap.", "check_against_measurements": "This method missed its check: for six elements, differences between mean shifts were 0.32 V off, where 0.25 was allowed and predicting no change gives 0.44. That supports a large change's direction, and not its size. The other quantities are unchecked. Measured with Dy alone, in other stacks: about −0.25 V from a 1 nm cap, of which an unknown share reached the interface (Van Elshocht et al., Journal of Vacuum Science and Technology B 27, 209, 2009). Measured with Y alone, in other stacks: −0.14 V for 0.1 nm of its oxide, and −0.22 V for 0.7 nm (Zheng et al., IEEE Transactions on Electron Devices, 2022).", "limits": "There is no silicon channel, gate metal or fixed charge, and the layer was put at the interface by hand. The potentials have no explicit long-range electrostatics. PET-MAD's energies favour large dipoles more than r²SCAN's do, so it probably exaggerates differences between layers. The slab's free faces can set its gap. The melt's height is fixed by an assumed volume for each oxide, which the added thickness mostly repeats.", "note": "This is one small glass. Its step scatters from glass to glass by 0.6 to 1.2 V, depending on the layer, so only the mean of many is a prediction. A state's shares are as our DFT code divides it among the atoms, and another division would give other shares.", "caution": "Some of these results are doubtful; see the notes after them.", "zero_of_the_shifts": "The blank only adds HfO₂ to HfO₂, which should shift nothing, yet its vacuum step lies 0.26 ± 0.05 V from that of the stack with no layer, for an unknown cause. So the zero of these shifts is unsure by about that much, and those from the blank were mostly more negative than the measured ones.", "threshold_shift_of_all_cells_V": {"mean": -0.321, "standard_error": 0.068, "cells": 128, "mean_from_the_stack_with_no_layer": -0.056}, "r2SCAN": {"vacuum_step_hafnia_less_silica_eV": -0.507, "slab_gap_eV": 4.209, "highest_filled_state_shares": {"O": 0.95, "Si": 0.01, "Hf": 0.02, "Dy": 0.02, "Y": 0.0}, "lowest_empty_state_shares": {"O": 0.41, "Si": 0.0, "Hf": 0.58, "Dy": 0.0, "Y": 0.0}, "threshold_shift_V": -0.26, "largest_force_left_eV_per_angstrom": 0.083, "dopants": {"Dy": {"effective_coordination_number": 5.58, "oxygen_bond_angstrom": 2.267, "share_of_its_oxygens_on_Si": 0.36, "share_of_its_oxygens_on_Hf": 0.6}, "Y": {"effective_coordination_number": 5.39, "oxygen_bond_angstrom": 2.24, "share_of_its_oxygens_on_Si": 0.27, "share_of_its_oxygens_on_Hf": 0.64}}, "Si_O_Si_bridges": 42, "oxygens_on_one_Si": 12, "O_O_bonds": 0}, "structure_from_the_learned_potentials": {"cell_angstrom": [10.5, 10.5, 29.0], "elements": "O Si Si O O Si Si O O Si O O O O O O Si Si O O O O O Si O O O O O Si O O Si Si Si O O O O O Si O Si O O Si O Si O O O O O O Si Si Si O Si O Si O O O O O Si Si Si O O O O O Hf O O O O O Hf O Hf O Hf O O O O Hf O O O O O Hf O Hf Hf O Hf O O Hf Hf O O O O Hf O O Hf O O Hf Hf O Hf Hf O Hf Hf O O O Hf O O O O Hf O Hf O O Hf Hf O O O O O O Dy O O O O O Dy Dy Dy O Y O O Dy O Dy O Y O O", "tags": "10001001011011011111001100001111101001110010110010011001110010110010011122221221212122121122222112222121121211221221121211111121211221122211111111111111111111111111", "positions_angstrom": [[2.49, 2.377, 10.796], [0.858, 0.258, 6.553], [0.683, 7.931, 6.205], [0.767, 7.976, 7.835], [7.762, 1.336, 16.764], [5.648, 7.048, 6.46], [1.409, 3.101, 6.618], [2.32, 8.206, 20.009], [6.904, 7.275, 5.407], [4.781, 10.348, 12.52], [10.301, 9.04, 12.411], [8.52, 2.298, 8.081], [6.961, 2.532, 14.696], [5.268, 9.595, 13.865], [2.857, 6.079, 7.925], [4.256, 9.245, 11.474], [4.346, 4.349, 13.552], [7.829, 2.852, 16.044], [9.336, 5.61, 11.599], [1.977, 9.088, 10.106], [10.346, 3.455, 6.36], [1.143, 9.414, 5.671], [3.715, 1.005, 12.721], [9.324, 9.167, 11.147], [4.306, 6.373, 5.804], [8.108, 4.556, 6.859], [7.948, 8.412, 7.492], [8.141, 2.042, 5.607], [8.346, 10.488, 11.111], [7.641, 2.612, 9.422], [8.482, 0.301, 14.088], [0.195, 3.506, 10.634], [5.354, 5.113, 11.466], [8.178, 8.204, 5.871], [6.865, 0.133, 10.447], [1.36, 10.481, 8.076], [1.685, 6.778, 5.677], [6.089, 0.505, 11.834], [6.436, 9.371, 9.527], [3.612, 7.155, 10.134], [8.206, 0.493, 6.161], [6.148, 6.028, 7.608], [10.197, 4.262, 12.007], [6.993, 0.261, 7.256], [3.044, 3.391, 13.307], [3.004, 8.316, 11.048], [1.627, 2.932, 8.205], [8.802, 3.104, 6.684], [10.0, 9.282, 9.686], [5.395, 8.51, 7.189], [6.852, 3.969, 9.11], [8.256, 2.792, 10.849], [4.612, 4.9, 10.034], [9.749, 0.4, 6.675], [2.838, 5.842, 6.331], [1.589, 3.36, 9.83], [8.174, 6.342, 10.753], [5.521, 3.766, 12.454], [6.639, 9.308, 7.924], [1.596, 1.596, 5.985], [2.55, 2.076, 12.415], [2.412, 4.269, 6.045], [6.714, 5.918, 11.294], [6.576, 1.395, 9.52], [9.667, 7.594, 5.682], [8.064, 9.692, 5.166], [3.33, 5.745, 9.448], [0.899, 9.18, 8.926], [7.376, 5.182, 8.176], [8.32, 6.07, 9.16], [1.196, 1.609, 13.125], [2.088, 4.892, 9.979], [4.308, 6.465, 22.022], [3.978, 8.214, 23.833], [2.83, 9.965, 23.408], [6.787, 4.715, 23.787], [4.861, 8.055, 20.018], [9.231, 8.218, 23.831], [6.83, 9.968, 21.828], [9.683, 9.942, 18.143], [0.166, 1.215, 22.301], [2.397, 7.803, 12.437], [5.422, 4.714, 22.309], [7.132, 6.702, 18.608], [2.832, 2.964, 23.405], [1.535, 4.72, 23.784], [4.38, 7.695, 16.043], [6.836, 6.459, 21.826], [2.534, 9.51, 14.607], [8.674, 10.075, 19.838], [4.306, 2.965, 22.014], [4.304, 9.968, 22.023], [9.557, 6.468, 22.018], [1.533, 1.215, 23.774], [9.23, 4.72, 23.834], [0.837, 4.858, 18.323], [5.167, 0.934, 16.106], [8.086, 6.465, 23.411], [5.421, 1.217, 22.312], [9.228, 1.211, 23.829], [8.084, 2.966, 23.416], [2.448, 4.589, 19.527], [1.58, 2.969, 21.821], [3.297, 5.846, 16.401], [5.846, 8.195, 17.987], [6.836, 2.966, 21.829], [1.747, 4.402, 16.525], [9.556, 2.969, 22.025], [10.202, 1.172, 20.244], [3.234, 9.936, 19.659], [9.55, 9.965, 22.012], [6.789, 8.215, 23.779], [6.143, 4.776, 18.535], [1.58, 9.962, 21.82], [1.585, 6.464, 21.821], [9.031, 2.957, 19.94], [8.769, 6.36, 19.817], [3.975, 1.22, 23.833], [6.84, 0.128, 15.348], [2.832, 6.464, 23.409], [4.949, 4.766, 20.279], [3.683, 2.935, 19.9], [3.392, 6.57, 19.807], [9.91, 6.306, 18.159], [10.232, 3.136, 18.349], [6.809, 9.022, 16.417], [0.171, 4.719, 22.306], [0.785, 4.963, 13.022], [1.537, 8.217, 23.778], [9.348, 3.265, 15.75], [4.884, 3.084, 18.346], [8.084, 9.964, 23.41], [6.786, 1.219, 23.788], [3.711, 8.051, 14.225], [2.08, 6.613, 17.93], [3.977, 4.711, 23.828], [0.17, 8.219, 22.303], [5.418, 8.216, 22.309], [2.487, 1.437, 19.214], [1.926, 9.789, 17.927], [10.243, 4.831, 20.25], [4.809, 1.155, 20.254], [7.768, 1.498, 19.57], [7.731, 4.5, 19.762], [0.162, 10.351, 14.311], [9.498, 8.199, 20.226], [4.452, 4.713, 15.091], [4.478, 9.844, 18.1], [7.117, 3.914, 17.044], [0.047, 8.358, 15.295], [0.398, 8.219, 17.483], [6.018, 1.077, 18.292], [0.703, 3.276, 14.784], [9.527, 3.273, 13.07], [0.61, 7.113, 13.525], [4.627, 6.156, 18.054], [8.321, 7.898, 11.116], [3.195, 0.172, 16.299], [1.19, 1.252, 15.909], [7.821, 2.043, 12.81], [4.374, 5.794, 12.653], [0.569, 1.116, 18.077], [2.349, 6.651, 14.822], [6.981, 9.52, 19.009]]}, "structure_after_r2SCAN": {"cell_angstrom": [10.5, 10.5, 29.0], "elements": "O Si Si O O Si Si O O Si O O O O O O Si Si O O O O O Si O O O O O Si O O Si Si Si O O O O O Si O Si O O Si O Si O O O O O O Si Si Si O Si O Si O O O O O Si Si Si O O O O O Hf O O O O O Hf O Hf O Hf O O O O Hf O O O O O Hf O Hf Hf O Hf O O Hf Hf O O O O Hf O O Hf O O Hf Hf O Hf Hf O Hf Hf O O O Hf O O O O Hf O Hf O O Hf Hf O O O O O O Dy O O O O O Dy Dy Dy O Y O O Dy O Dy O Y O O", "tags": "10001001011011011111001100001111101001110010110010011001110010110010011122221221212122121122222112222121121211221221121211111121211221122211111111111111111111111111", "positions_angstrom": [[2.43, 2.353, 10.755], [0.858, 0.258, 6.553], [0.683, 7.931, 6.205], [0.767, 7.976, 7.835], [7.545, 1.007, 16.693], [5.648, 7.048, 6.46], [1.409, 3.101, 6.618], [2.174, 7.996, 19.926], [6.904, 7.275, 5.407], [4.66, 10.196, 12.554], [10.227, 8.934, 12.369], [8.52, 2.298, 8.081], [6.769, 2.313, 14.646], [5.152, 9.478, 13.901], [2.857, 6.079, 7.925], [4.07, 8.905, 11.772], [4.273, 4.257, 13.532], [7.681, 2.509, 15.99], [9.236, 5.543, 11.652], [2.019, 9.091, 10.067], [10.346, 3.455, 6.36], [1.143, 9.414, 5.671], [3.635, 0.891, 12.592], [9.264, 9.119, 11.114], [4.306, 6.373, 5.804], [8.108, 4.556, 6.859], [7.948, 8.412, 7.492], [8.141, 2.042, 5.607], [8.285, 10.446, 11.085], [7.623, 2.597, 9.428], [8.342, 0.066, 14.036], [0.113, 3.488, 10.564], [5.302, 5.047, 11.458], [8.178, 8.204, 5.871], [6.799, 0.09, 10.431], [1.36, 10.481, 8.076], [1.685, 6.778, 5.677], [5.957, 0.292, 11.794], [6.378, 9.338, 9.51], [3.663, 7.122, 10.046], [8.206, 0.493, 6.161], [6.148, 6.028, 7.608], [10.07, 4.132, 11.979], [6.993, 0.261, 7.256], [2.994, 3.283, 13.262], [2.871, 8.127, 10.992], [1.627, 2.932, 8.205], [8.802, 3.104, 6.684], [9.997, 9.268, 9.684], [5.395, 8.51, 7.189], [6.852, 3.969, 9.11], [8.206, 2.762, 10.87], [4.567, 4.81, 10.029], [9.749, 0.4, 6.675], [2.838, 5.842, 6.331], [1.54, 3.356, 9.818], [8.114, 6.294, 10.76], [5.464, 3.712, 12.44], [6.639, 9.308, 7.924], [1.596, 1.596, 5.985], [2.479, 1.989, 12.356], [2.412, 4.269, 6.045], [6.639, 5.893, 11.276], [6.541, 1.384, 9.54], [9.667, 7.594, 5.682], [8.064, 9.692, 5.166], [3.317, 5.688, 9.43], [0.899, 9.18, 8.926], [7.376, 5.182, 8.176], [8.324, 6.043, 9.171], [1.11, 1.509, 13.017], [2.043, 4.89, 9.97], [3.981, 6.237, 21.872], [3.65, 7.987, 23.683], [2.502, 9.737, 23.257], [6.459, 4.487, 23.637], [4.728, 7.756, 19.933], [8.904, 7.99, 23.68], [6.502, 9.741, 21.678], [9.493, 9.793, 17.98], [-0.162, 0.988, 22.151], [2.111, 7.396, 12.173], [5.095, 4.487, 22.159], [6.94, 6.451, 18.474], [2.505, 2.737, 23.255], [1.207, 4.493, 23.633], [3.952, 7.719, 15.87], [6.508, 6.231, 21.676], [2.328, 9.254, 14.17], [8.492, 9.892, 19.674], [3.978, 2.737, 21.864], [3.976, 9.74, 21.873], [9.229, 6.241, 21.868], [1.206, 0.988, 23.623], [8.903, 4.493, 23.684], [0.63, 4.657, 18.201], [4.994, 0.573, 16.063], [7.758, 6.238, 23.26], [5.093, 0.99, 22.162], [8.901, 0.983, 23.679], [7.756, 2.738, 23.266], [2.237, 4.38, 19.397], [1.253, 2.741, 21.671], [3.053, 5.748, 16.273], [5.677, 7.973, 17.911], [6.508, 2.738, 21.679], [1.551, 4.264, 16.382], [9.229, 2.742, 21.875], [9.973, 0.964, 20.082], [2.992, 9.768, 19.575], [9.222, 9.738, 21.862], [6.462, 7.987, 23.629], [5.947, 4.542, 18.397], [1.253, 9.735, 21.67], [1.257, 6.237, 21.671], [8.824, 2.73, 19.755], [8.552, 6.129, 19.672], [3.647, 0.992, 23.683], [6.686, -0.222, 15.278], [2.505, 6.236, 23.258], [4.721, 4.566, 20.11], [3.446, 2.727, 19.751], [3.219, 6.359, 19.676], [9.685, 6.064, 18.001], [10.068, 2.925, 18.194], [6.642, 8.629, 16.269], [-0.156, 4.492, 22.156], [0.682, 4.771, 12.994], [1.209, 7.99, 23.628], [9.233, 2.764, 15.653], [4.674, 2.866, 18.213], [7.756, 9.737, 23.259], [6.459, 0.992, 23.638], [3.521, 7.785, 13.902], [1.868, 6.431, 17.832], [3.649, 4.483, 23.678], [-0.158, 7.991, 22.152], [5.091, 7.989, 22.159], [2.222, 1.238, 19.146], [1.738, 9.56, 17.832], [10.011, 4.61, 20.093], [4.54, 0.927, 20.11], [7.538, 1.282, 19.449], [7.502, 4.278, 19.664], [0.08, 10.162, 14.255], [9.337, 7.98, 20.018], [4.368, 4.642, 15.066], [4.282, 9.572, 18.061], [7.043, 3.595, 17.016], [-0.052, 8.191, 15.268], [0.156, 8.02, 17.463], [5.77, 0.858, 18.18], [0.598, 3.041, 14.705], [9.413, 3.138, 13.053], [0.396, 6.925, 13.457], [4.455, 5.98, 17.854], [8.253, 7.858, 11.071], [3.108, -0.444, 16.128], [1.178, 0.962, 15.761], [7.757, 1.856, 12.83], [4.31, 5.738, 12.642], [0.435, 0.919, 17.865], [2.2, 6.419, 14.59], [6.802, 9.307, 18.853]]}, "notes_on_the_results": {"known_limit": "Where our DFT code holds a lanthanide's 4f shell in the core, it uses pslibrary's PAW files with an added f projector. That projector was set by agreement with VASP, so a repeat in VASP isn't wholly independent. "}, "run_times": ["melt and quench of 2 cells with the learned potential PET-MAD, 64 runs (164 atoms): 2,912 to 4,964 s each on 4 vCPUs (AMD EPYC, Intel Xeon).", "r²SCAN relaxation in our DFT code, 128 runs (164 atoms): 131 to 1,145 s each on 16 vCPUs (AMD EPYC, Intel Xeon).", "HSE06 single point in our DFT code, 4 runs (164 atoms): 548 to 1,209 s each on 16 vCPUs (AMD EPYC, Intel Xeon)."]}